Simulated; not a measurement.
{"formula": "Y6IrGe2", "space_group": "P-62m", "property": "plasma frequency and Fermi velocity", "method": {"name": "r²SCAN", "program": "The DFT code and BoltzTraP2 26.3.1", "known_error": "In our tests on 28 metals, its plasma frequencies missed the measured ones by 13% in the median and were mostly too high, most of all in the magnets Fe and FeSn, at 1.7 and 2.6 times the measured."}, "notes": ["BoltzTraP2 interpolated the bands from 96 irreducible k-points. The sums over the Fermi surface are at 300 K, without spin–orbit coupling. The plasma frequency is Drude's, unscreened. All electrons are taken to have one mean free path λ, which isn't calculated. Correlations that make electrons heavier are left out.", "These are the figures of the magnetic order that is given, and can change much with that order.", "The remaining notes are on the crystal's structure and ground state.", "r²SCAN can give a metal moments that are too large, or that the real one lacks, and can choose the wrong order."], "structure": {"cell": {"a": 7.855, "c": 4.281}, "sites": [["Y", "3f", 0.4039, 0, 0], ["Y", "3g", 0.7476, 0, 0.5], ["Ir", "1a", 0, 0, 0], ["Ge", "2d", "1/3", "2/3", 0.5]], "relaxed_in": "r²SCAN", "starting_structure": "a calculated one from the Open Quantum Materials Database"}, "values": {"plasma_frequency_eV": 1.92, "rms_fermi_velocity_1e5_m_per_s": 2.47, "resistivity_times_mean_free_path_1e-16_ohm_m2": 36.0, "lowest_plasma_frequency_eV": 1.67, "highest_plasma_frequency_eV": 2.35, "resistivity_times_mean_free_path_along_best_axis_1e-16_ohm_m2": 25.4, "resistivity_times_mean_free_path_along_worst_axis_1e-16_ohm_m2": 45.4, "spin_polarisation_of_current_percent": 37}, "ground_state": {"method": "r²SCAN", "program": "dft", "energy_above_hull_meV_per_atom": 62, "magnetic_order": "ferromagnetic"}, "notes_on_the_results": {"notes": ["The plasma frequency is 1.67 eV in the ab plane and 2.35 along c, with a root mean square of 1.92.", "The resistivity times λ is 45.4 × 10⁻¹⁶ Ω m² in the ab plane and 25.4 along c, with a harmonic mean of 36.0.", "The mean plasma frequency is 1.59 eV for the majority spin and 1.08 eV for the minority spin, which add in squares. In these sums the two spins have 0.51 and 0.08 states per eV and atom, with root-mean-square velocities of 2.20 and 3.85 × 10⁵ m/s. With one relaxation time, the current's spin polarisation is 37%, in favour of the majority spin."]}, "run_times": {"this_property": ["r²SCAN single point with band energies, 3 runs (9 atoms, 588 k-points, spin-polarised): from 25 s (bands at 42 k-points) to 50 s (bands at 320 k-points) on 16 vCPUs (AMD EPYC), summing to 1.7 min.", "BoltzTraP2, band interpolation and Boltzmann transport, 2 runs (9 atoms, 12 bands): 4 s (42 irreducible k-points) and 4 s (96 irreducible k-points) on 4 vCPUs (AMD EPYC).", "Together these used 28 vCPU-minutes."]}}